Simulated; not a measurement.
{"formula": "MgGaVO4", "space_group": "P4_122", "property": "lattice thermal conductivity", "of": {"temperature_K": 300}, "method": {"name": "the phonons' Boltzmann equation with three-phonon, four-phonon and isotope scattering but none by spins, and wave-like tunnelling between branches, on forces from r²SCAN+U", "program": "The DFT code, phono3py 4.13 and FourPhonon 1.3, with our own scripts for the force constants", "known_error": "In our test of r²SCAN near 300 K on 44 crystals that are bonded in three dimensions, it lay typically 13% above single crystals' measured values and 50% above polycrystals', and one in ten was off by a factor of 2. None of those was a metal or a magnet, or held hydrogen."}, "notes": ["The conductivity is a mean over directions, for the perfect lattice as it is at 0 K, whether or not that survives to this temperature.", "The force constants were fitted to the forces in 50 randomly displaced supercells, with Born charges found by perturbation theory with PBEsol+U, on the crystal as relaxed in that, with a U of 2.4 eV on V.", "The forces are those of the antiferromagnetic state that was calculated, at 0 K. Heat that the spins carry is left out, and so is their scattering of phonons. That scattering would lower the lattice's part, above all where the spins are disordered. In our test at 300 K, MnF₂, MnO and MnTe, and NiO and Fe₂O₃ with a U, came out at 0.7 to 1.4 times their measured conductivities, but Cr₂O₃ at 3.4 times.", "The strongest bonds set the cubic forces' share, which says little of a loosely held atom.", "The carriers' medians are weighted by the heat that each mode carries, and that of the free path needn't be the product of the other two. These medians follow whichever modes still carry the heat, so more scattering can raise them.", "Branches are counted from the lowest at each wavevector.", "The phonons' mesh has 245 wavevectors, and a listed mode's share of the heat is that of all its equivalent wavevectors together. The modes nearest Γ also stand for the longer waves that the mesh misses, so their shares, and those of the lowest frequencies, depend on the mesh.", "Tunnelling between branches is in the conductivity, and is left out of the shares of the heat and of the medians.", "The crystal is taken as perfectly ordered, and any mixing of its elements on one kind of site, as in a solid solution, would usually lower the conductivity, and greatly if their masses differ widely.", "An element's sites are numbered in the order in which the structure lists them.", "The heat capacity and the diffusivity too are the vibrations' alone.", "Wavevectors q are in the reciprocal axes of the conventional cell.", "The remaining notes are on the crystal's structure and ground state.", "In our tests on oxides, the gap in r²SCAN with a U missed measured ones by 0.5 eV on average, and was about as often too wide as too narrow.", "r²SCAN+U can choose the wrong magnetic order, or give one to a crystal that really has none."], "structure": {"cell": {"a": 5.863, "c": 8.391}, "sites": [["Mg", "4a", 0, 0.2485, 0], ["Ga", "4c", 0.2486, 0.2486, 0.375], ["V", "4b", 0.5, 0.2501, 0], ["O", "8d", 0.0127, 0.2567, 0.7522], ["O", "8d", 0.2555, 0.4904, 0.9956]], "relaxed_in": "r²SCAN+U (U = 1 eV on V)", "starting_structure": "a calculated one from the Open Quantum Materials Database"}, "values": {"conductivity_W_per_m_K": 31, "conductivity_by_axis_W_per_m_K": {"a": 32, "b": 32, "c": 31}, "isotopically_pure_conductivity_W_per_m_K": 32, "conductivity_in_100_nm_grains_W_per_m_K": 13, "conductivity_by_axis_within_one_100_nm_grain_W_per_m_K": {"a": 13, "b": 13, "c": 12}, "frequency_below_which_heat_is_carried_in_100_nm_grains_cm-1": {"50%": 118, "90%": 257}, "percent_of_heat_by_the_lowest_three_branches_in_100_nm_grains": 60, "lattice_thermal_diffusivity_mm2_per_s": 11, "isochoric_heat_capacity_MJ_per_m3_K": 2.93, "heat_carriers": {"median_free_path_nm": 160, "median_speed_km_per_s": 4.3, "median_lifetime_ps": 34, "percent_of_heat_capacity_that_carries_half_the_heat": 0.57}, "frequency_below_which_heat_is_carried_cm-1": {"50%": 84, "90%": 161}, "percent_of_heat_by_frequency_cm-1": {"0 to 50": 20, "50 to 75": 23, "75 to 100": 19, "100 to 125": 16, "125 to 150": 11, "150 to 175": 3, "175 to 200": 1, "200 to 225": 1, "225 to 250": 2, "over 250": 4}, "percent_of_heat_by_branch": {"1": 22, "2": 36, "3": 22, "4": 5, "5": 4, "6": 1, "7 to 84": 10}, "modes_that_carry_the_most_heat": [{"branch": 2, "at": "q = (1/7, 0, 0)", "equivalent_wavevectors": 4, "frequency_cm-1": 38, "speed_km_per_s": 4.6, "lifetime_ps": 260, "percent_of_heat": 7.7}, {"branch": 3, "at": "q = (1/7, 0, 0)", "equivalent_wavevectors": 4, "frequency_cm-1": 69, "speed_km_per_s": 8.2, "lifetime_ps": 66, "percent_of_heat": 6.3}, {"branch": 3, "at": "q = (1/7, 0, 1/5)", "equivalent_wavevectors": 8, "frequency_cm-1": 93, "speed_km_per_s": 7.9, "lifetime_ps": 36, "percent_of_heat": 5.3}, {"branch": 2, "at": "q = (1/7, 1/7, 1/5)", "equivalent_wavevectors": 8, "frequency_cm-1": 67, "speed_km_per_s": 4.7, "lifetime_ps": 78, "percent_of_heat": 3.6}, {"branch": 1, "at": "q = (0, 0, 1/5)", "equivalent_wavevectors": 2, "frequency_cm-1": 36, "speed_km_per_s": 4.5, "lifetime_ps": 270, "percent_of_heat": 3.6}, {"branch": 2, "at": "q = (0, 0, 1/5)", "equivalent_wavevectors": 2, "frequency_cm-1": 36, "speed_km_per_s": 4.5, "lifetime_ps": 260, "percent_of_heat": 3.6}, {"branch": 1, "at": "q = (1/7, 1/7, 0)", "equivalent_wavevectors": 4, "frequency_cm-1": 53, "speed_km_per_s": 4.5, "lifetime_ps": 130, "percent_of_heat": 3.1}, {"branch": 2, "at": "q = (1/7, 1/7, 0)", "equivalent_wavevectors": 4, "frequency_cm-1": 57, "speed_km_per_s": 4.7, "lifetime_ps": 120, "percent_of_heat": 3.1}], "heat_capacity_weighted_anharmonic_linewidth_percent_of_frequency": 0.74, "cubic_forces_at_classical_thermal_displacements_percent_of_harmonic": 16, "four_phonon_percent_of_heat_carrying_phonons_scattering": 2, "tunnelling_percent_of_conductivity": 2}, "ground_state": {"method": "r²SCAN+U", "program": "dft", "energy_above_hull_meV_per_atom": 0, "magnetic_order": "antiferromagnetic"}, "notes_on_the_results": {"notes": ["The conductivity would be 2% higher without four-phonon scattering, and unchanged in the relaxation-time approximation.", "Our own correction for the longest sound waves, which phono3py's mesh samples poorly, gives 18% of the conductivity.", "The grains' walls are taken to scatter every phonon. The conductivity in grains includes 0.56 W/(m K) of tunnelling, which was calculated again with the walls' scattering added to the modes' widths. The values by axis within one grain include tunnelling.", "By the fitted force constants, the lowest optical mode at Γ is 141 cm⁻¹, moving the atoms mostly perpendicular to c, with 54% of its kinetic energy on Ga, 21% on V and 18% on O; and the lowest mode of the waves that double the cell, at Z, is 87 cm⁻¹, moving the atoms mostly perpendicular to c, with 35% of its kinetic energy on Ga, 29% on O (15% on O2 and 14% on O1), 25% on V and 12% on Mg. A mode can be low because its atoms are heavy, so these shares needn't show which atom is held most loosely.", "A separate calculation of its harmonic spectrum, by frozen waves, found no imaginary mode at its own wavevectors."]}, "run_times": {"this_property": ["Drawing of randomly displaced supercells: 2 s on 4 vCPUs (AMD EPYC).", "r²SCAN+U single point, 54 runs (spin-polarised): from 51 s (112 atoms, 4 k-points) to 12 min (140 atoms, 12 k-points) on 16 vCPUs (AMD EPYC), summing to 2.7 h.", "PBEsol+U single point, 3 runs (28 atoms, spin-polarised): from 22 s (36 k-points) to 93 s (150 k-points) on 4 vCPUs (Intel Xeon 6975P-C), summing to 2.4 min.", "PBEsol+U search for the lowest filling of the orbitals (28 atoms, 8 k-points, spin-polarised, light settings): 96 s on 4 vCPUs (Intel Xeon 6975P-C).", "PBEsol+U relaxation (28 atoms, 36 k-points, spin-polarised, 5 steps): 98 s on 4 vCPUs (Intel Xeon Platinum 8259CL).", "PBEsol+U single point with band energies (28 atoms, 150 k-points, bands at 106 k-points, spin-polarised): 5 s on one H100 GPU.", "PBEsol+U single point with band energies (28 atoms, 150 k-points, bands at 45 k-points, spin-polarised): 3.8 min on 4 vCPUs (Intel Xeon Platinum 8259CL).", "PBEsol+U DFPT permittivity and Born charges with their ground state (28 atoms, 64 k-points, 64-point k-mesh for the field's response in a reduced basis, spin-polarised): 7.6 min on 16 vCPUs (AMD EPYC).", "phono3py and FourPhonon, phonon Boltzmann transport with three-phonon scattering and randomly sampled four-phonon processes, after a fit of force constants to given forces (28 atoms, 245 three-phonon q-points): 4.9 min on 16 vCPUs (AMD EPYC).", "Together these used 48 vCPU-hours and 5 s of an H100."]}}